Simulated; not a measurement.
{"property": "capture of carriers at a defect's level", "host": "monoclinic HfO₂", "formula": "HfO2", "space_group": "P2_1/c", "defect": "C on a site of O next to W on a site of Hf", "symbol": "C_O–W_Hf", "level": "(0/-1)", "lies_on": "site 2 of O's 2 kinds (3 Hf at a mean 2.08 Å in the crystal)", "method": "Every value is calculated by DFT, and not measured, in our plane-wave PAW DFT code. Each is under its method's name: the screened hybrid HSE06; DD-r²SCAN, which is r²SCAN with a share of 1/ε∞ = 0.22 of unscreened exact exchange; the middle-range hybrid HISS; or plain r²SCAN, whose gap is too narrow. The cell has 144 sites, on r²SCAN's lattice, with one mean-value k-point and smooth cutoffs centred on 510 eV (HSE06 and HISS) and 540 eV (DD-r²SCAN and r²SCAN). Each charge's start came from a search of many sites, shapes and spins in r²SCAN and HSE06, on an earlier build. HSE06 relaxed those starts. To find two states that a downhill path joins, one charge's structure is then given the other charge and relaxed. Each method relaxed both states at those spins, and followed each along the line through the minima, with closed shells kept unpolarised. Lower electronic states were searched for at both minima's structures, and not at the other points. The points take a looser SCF tolerance than the default, which moved a test's energy by under 0.2 meV. Where the carrier leaves its orbital on the defect, the difference of the two curves is extended as a straight line. Levels have Kumagai and Oba's correction (Phys. Rev. B 89, 195205), and count from that method's own band edges. The ions beyond the cell are added, as a second vibration that a point charge displaces, to the relaxation energies, Huang–Rhys factors, light, barriers and cross-sections. Cross-sections follow Alkauskas, Yan and Van de Walle (Phys. Rev. B 90, 075202), on each method's anharmonic curves. All take HSE06's electron–phonon coupling with the bands within 26 meV of the edge, uncorrected for the cell's charge, and a point charge's Sommerfeld factor at HSE06's harmonic mean mass. That analysis is by our own code. There is no spin–orbit coupling, dispersion term, vibrational entropy or narrowing of the gap by vibrations.", "lab_check": {"result": "This kind missed most of the marks that were set before it was compared with measurements. Only its levels passed. The figures are HSE06's, mostly for Si, Ge and GaN, and no gate oxide or silicon nitride was checked.", "levels": "Passed in HSE06 and DD-r²SCAN, and missed in the other two. 55 of 57 were found, and missed by 0.13 eV on average (10% of the gap), and by up to 0.67. DD-r²SCAN's missed by 0.13, HISS's by 0.18 and r²SCAN's by 0.28. Differences within a host missed by 0.14 eV, which is 90% of their mean size, though those over 0.2 eV had the right sign in 93% of pairs. The only three in oxides (Ga₂O₃ and ZnO) were all about 0.4 eV too shallow (34 to 71% of their depth). HSE06's gaps of GaN and AlN are 8% too narrow, and the other hybrids' 5 to 16% too wide. Oxides' gaps may be further off.", "relaxation_energies": "Missed. 20 were too large by 0.17 eV on average (53% of the measured mean), as an offset and not a factor, and the other hybrids' were larger still. In GaN about 0.07 eV of that comes from how the measured ones are defined. Changes within a host were good to 28%, and those over 0.1 eV had the right sign in 96% of pairs. Ten phonon energies were 37% too low, largely as they leave out the ions beyond the cell.", "light": "Missed. All 16 energies were too low, by 0.45 eV on average (17%; DD-r²SCAN's missed by 12% and HISS's by 11%) and by up to 1.3 in ZnO, though changes over 0.2 eV within a host all had the right sign. Ten widths in GaN were within 11% on average, but their order was unreliable.", "cross_sections": "Missed badly. 30 of 44 got a value. The 16 that release under three times their relaxation energy were off by a median factor of 10, and by up to 10⁵. The other 14 were off by a median factor of about 6,000, and by up to 10¹⁰ or more, nearly all too low, as were all 7 at attractive centres.", "barriers": "Missed. The cross-sections' own had a value for only 11, which missed by 0.02 eV on average, or as much as their size. Of the 16 classical barriers on the curves, 8 were under 0.1 eV, and the rest were 0.12 to 2.3 eV. So a high barrier or a small cross-section here doesn't show that the real capture is slow."}, "known_error": "A random sample, of 69 levels of 25 defects, was repeated in HSE06 in a cell about twice as large, at one k-point. In gaps over 2 eV the levels moved by 0.3% of the gap on average, the relaxation energies by 1.5% of their mean and the barriers by 5% of theirs. In narrower gaps those were 1.3%, 7% and 27%, the last mostly in a few cases. Cross-sections typically moved under twofold, but at worst by over 10⁵ (in Ge). By the later, fuller set of those repeats, about one in nine distances between the minima, and one in seven Huang–Rhys factors, moved by 10% or more. Searching 26 crossings in all coordinates changed their barriers by about 20% of their mean, and lowered 5 by over 0.1 eV. In a small cell, VASP's HSE06 repeated 172 sums of the two relaxation energies to 0.3% of their mean in the wider gaps, and to 0.5% in the narrower. In one more it ended in another electronic state, and was 55% higher. A barrier that rests on an extended curve is rough. Searching 61 defects again, with three times the random moves, found a lower state at 7 of their 183 stable charges (4%).", "definitions": "Q is the mass-weighted distance along the straight line from the higher charge's minimum (x = 0) to the lower's (x = 1). A charge's relaxation energy is its energy at the other's structure above its own minimum. Its phonon energy is from the cell's curvature along Q about that minimum, and its Huang–Rhys factor counts the phonons in its relaxation. A barrier on the curves is the least classical energy at which the two states meet, with the carrier at its band's edge. Tunnelling or a crossing off the line can make a real activation energy far lower, and a repulsive centre's field adds to it. Marcus's is (released − λ)²/4λ, for the mean relaxation energy λ, where the two are within twofold. A capture is inverted if it releases more than the final charge's relaxation energy. Light's energies are vertical ones, between the level and that band's edge. They're given where they lie in the gap and both charges keep the carrier on the defect, and don't show that it glows. A width is at half height, for a Gaussian. It takes one vibration along the line for all those in the cell, and so is narrower than they would give wherever soft and stiff ones both take part. A cross-section is for direct capture by many phonons alone, into one final structure, and is the coefficient over √(3kT/m), with the density-of-states mass. It leaves out capture through excited or hydrogen-like states, other vibrations, Auger capture and light, so a real one can be far larger. The carrier is taken to be in its band, though many oxides trap holes by themselves. A host's atom between the sites, with an empty site beside it, has sometimes just swung aside by about 1 Å, with its bonds whole. A small v is a vacancy.", "notes_with_values_in_HSE06_unless_they_name_another_method": ["In this host HSE06 traps a hole with no defect, about 0.11 eV from its band's edge. So a defect binds one only by as much as its level is deeper than that.", "Some of these results are doubtful; see the notes after them."], "band_gap_eV": {"HSE06": 5.72, "DD-r²SCAN": 6.58, "HISS": 6.58, "r²SCAN": 4.59}, "level_above_valence_band_eV": {"HSE06": 4.45, "DD-r²SCAN": 4.79, "HISS": 4.94, "r²SCAN": 3.74}, "distance_between_the_minima_u½Å": {"HSE06": 3.85, "DD-r²SCAN": 3.79, "HISS": 3.8, "r²SCAN": 3.69}, "longest_move_of_an_atom_Å": {"HSE06": 0.33, "DD-r²SCAN": 0.32, "HISS": 0.33, "r²SCAN": 0.3}, "part_of_each_relaxation_energy_from_ions_beyond_the_cell_eV": 0.28, "states": [{"charge": 0, "net_spin_μB": 0, "structure_in_HSE06": "One C lies on a 3-fold site of O, with 1 W at 1.76 Å, 2 Hf at 2.21 to 2.27 Å and 4 O at 2.59 to 2.73 Å. One W lies on a 7-fold site of Hf, with 1 C at 1.76 Å and 6 O at 2.01 to 2.47 Å. Those two atoms are 1.76 Å apart.", "relaxation_energy_eV": {"HSE06": 1.1, "DD-r²SCAN": 1.11, "HISS": 1.13, "r²SCAN": 1.04}, "phonon_energy_meV": {"HSE06": 26, "DD-r²SCAN": 27, "HISS": 27, "r²SCAN": 26}, "Huang_Rhys_factor": {"HSE06": 34.0, "DD-r²SCAN": 34.0, "HISS": 35.0, "r²SCAN": 32.0}}, {"charge": -1, "net_spin_μB": 1, "structure_in_HSE06": "One C lies on a 3-fold site of O, with 1 W at 1.79 Å, 2 Hf at 2.19 to 2.23 Å and 3 O at 2.72 to 2.83 Å. One W lies on a 7-fold site of Hf, with 1 C at 1.79 Å and 5 O at 2.00 to 2.43 Å. Those two atoms are 1.79 Å apart.", "relaxation_energy_eV": {"HSE06": 1.01, "DD-r²SCAN": 1.09, "HISS": 1.13, "r²SCAN": 0.89}, "phonon_energy_meV": {"HSE06": 22, "DD-r²SCAN": 23, "HISS": 23, "r²SCAN": 21}, "Huang_Rhys_factor": {"HSE06": 37.0, "DD-r²SCAN": 38.0, "HISS": 39.0, "r²SCAN": 32.0}}], "electron_capture": {"reaction": "C_O–W_Hf(0) + e⁻ → C_O–W_Hf(-1)", "centre": "neutral", "energy_released_eV": {"HSE06": 1.27, "DD-r²SCAN": 1.79, "HISS": 1.64, "r²SCAN": 0.85}, "barrier_on_the_curves_eV": {"HSE06": 0.03, "HISS": 0.09, "r²SCAN": 0.0}, "Marcus's_barrier_eV": {"HSE06": 0.01, "DD-r²SCAN": 0.11, "HISS": 0.06, "r²SCAN": 0.0}, "emitted_light_eV": {"HSE06": 0.26, "DD-r²SCAN": 0.7, "HISS": 0.51}, "its_width_at_0_K_eV": {"DD-r²SCAN": 0.45}, "absorbed_light_that_frees_the_carrier_eV": {"HSE06": 2.37, "DD-r²SCAN": 2.89, "HISS": 2.77, "r²SCAN": 1.89}, "doubts_on_the_cross_section": "A value over 2.7e-14 cm² passes what s-wave scattering allows at 300 K, so it only shows that the capture is very fast.", "direct_multiphonon_cross_section_at_300_K_cm²": {"HSE06": 4.4e-14, "DD-r²SCAN": 1.2e-15, "HISS": 8.5e-15, "r²SCAN": 8.5e-14}, "its_range_among_the_hybrids_in_decades": 1.6, "in_HSE06": {"coupling_eV_per_u½Å": 0.043, "coupling_taken_at": "C_O–W_Hf(-1)", "Sommerfeld_factor_at_300_K": 1.0, "coefficient_at_300_K_cm³_per_s": 4.1e-07, "cross_section_cm²": {"150 K": 5.7e-14, "450 K": 3.9e-14}, "its_activation_energy_near_300_K_eV": -0.01}}, "hole_capture": {"reaction": "C_O–W_Hf(-1) + h⁺ → C_O–W_Hf(0)", "centre": "attractive", "energy_released_eV": {"HSE06": 4.45, "DD-r²SCAN": 4.79, "HISS": 4.94, "r²SCAN": 3.74}, "barrier_on_the_curves_eV": {"HSE06": "over 2.5", "DD-r²SCAN": "over 2.5", "HISS": "over 2.5", "r²SCAN": "over 2.5"}, "Marcus's_barrier_eV": {"HSE06": "over 2.5", "DD-r²SCAN": "over 2.5", "HISS": "over 2.5", "r²SCAN": 2.0}, "emitted_light_eV": {"HSE06": 3.35, "DD-r²SCAN": 3.69, "HISS": 3.81, "r²SCAN": 2.7}, "its_width_at_0_K_eV": {"HSE06": 0.45, "DD-r²SCAN": 0.45, "HISS": 0.46, "r²SCAN": 0.45}, "absorbed_light_that_frees_the_carrier_eV": {"HSE06": 5.46, "DD-r²SCAN": 5.88, "HISS": 6.07}, "doubts_on_the_cross_section": "In HSE06 the capture releases over three times its relaxation energy, where one vibration gives far too little, and other routes usually take over. An attractive centre often captures much faster through its hydrogen-like states.", "direct_multiphonon_cross_section_at_300_K_cm²": {"HSE06": "under 1e-24", "DD-r²SCAN": "under 1e-24", "HISS": "under 1e-24", "r²SCAN": "under 1e-24"}, "in_HSE06": {"coupling_eV_per_u½Å": 0.015, "coupling_taken_at": "C_O–W_Hf(0)", "Sommerfeld_factor_at_300_K": 15.0}}, "agreement_between_methods": {"the_level_lies": {"in the gap's upper half": "HSE06, DD-r²SCAN, HISS and r²SCAN"}, "the_lower_barrier_on_the_curves_is": {"the electron's": "HSE06, DD-r²SCAN, HISS and r²SCAN"}, "the_electron's_capture_is": {"inverted": "HSE06, DD-r²SCAN and HISS", "not inverted": "r²SCAN"}, "the_hole's_capture_is": {"inverted": "HSE06, DD-r²SCAN, HISS and r²SCAN"}, "range_of_λ_among_the_hybrids_as_percent_of_its_mean": 7}, "atoms_in_HSE06": {"orbital_that_takes_the_carrier": "By Löwdin's projections at x = 0.5 and one k-point, which can make like atoms differ, it has 68% on W1 (mostly d), and 1% on the half of the atoms that is furthest from the defect.", "bonds_and_near_distances_that_change_most_Å_from_0_to_-1": ["O5–W1 2.235 → 2.750", "O4–W1 2.112 → 2.216", "Hf3–O5 2.202 → 2.105", "Hf2–O5 2.211 → 2.122", "O3–W1 2.082 → 2.161", "Hf4–O5 2.114 → 2.038"], "columns": "atom | place at x = 0, in Å from the defect's middle | move to x = 1, in Å | moments at x = 0 and 1, in μB | Bader charges likewise", "nearest_atoms": ["C1 | 0.55 0.63 -0.29 | -0.10 0.06 0.00 | 0.00 -0.04 | -1.27 -1.48", "W1 | -0.55 -0.63 0.29 | 0.11 -0.05 0.16 | 0.00 0.83 | 2.52 2.25", "O1 | 1.00 -1.88 0.63 | 0.11 -0.05 0.05 | 0.00 0.04 | -1.31 -1.32", "O2 | 0.04 -0.20 2.22 | 0.03 -0.04 0.13 | 0.00 0.03 | -1.31 -1.32", "O3 | -2.12 0.34 1.25 | -0.06 -0.02 0.02 | 0.00 0.03 | -1.36 -1.39", "O4 | -1.20 -2.13 -1.05 | -0.06 0.03 0.01 | 0.00 0.03 | -1.37 -1.39", "Hf1 | 2.35 1.89 -0.12 | -0.06 -0.03 0.00 | 0.00 -0.01 | 2.69 2.67", "O5 | -1.81 0.29 -1.31 | -0.14 0.18 -0.23 | 0.00 0.03 | -1.37 -1.38", "Hf2 | -0.18 1.41 -2.29 | -0.02 -0.01 -0.01 | 0.00 -0.01 | 2.71 2.69", "O6 | -1.76 -2.37 1.56 | 0.00 -0.01 0.01 | 0.00 0.00 | -1.38 -1.39", "O7 | 1.54 2.51 -2.00 | 0.00 0.00 -0.01 | 0.00 0.00 | -1.36 -1.36", "Hf3 | -2.81 1.85 -0.12 | 0.04 -0.04 -0.03 | 0.00 0.01 | 2.77 2.78", "Hf4 | -2.39 -1.17 -2.73 | -0.01 0.04 0.01 | 0.00 0.01 | 2.77 2.76"]}, "curves_in_HSE06": {"columns": "x | Q in u½Å | the cell's energy in eV above its own minimum, of C_O–W_Hf(0) | of C_O–W_Hf(-1). Brackets mark a point that the curve leaves out, as one charge's electrons are changing their state there or before it, and a dash one that wasn't obtained.", "points": ["-1.04 | -3.99 | 2.678 | –", "-0.83 | -3.20 | 1.464 | –", "-0.60 | -2.33 | 0.653 | (1.989)", "-0.37 | -1.43 | 0.211 | 1.379", "0.00 | 0.00 | 0.000 | 0.729", "0.25 | 0.96 | 0.067 | 0.429", "0.50 | 1.92 | 0.241 | 0.200", "0.75 | 2.89 | 0.493 | 0.052", "1.00 | 3.85 | 0.814 | 0.000", "1.41 | 5.44 | 1.499 | 0.151", "1.82 | 7.01 | 2.388 | 0.606", "2.24 | 8.63 | 3.567 | 1.401", "2.69 | 10.34 | 5.123 | 2.600"]}, "host_crystal": {"primitive_cell_Å": ["5.1136 0.0000 -0.0068", "0.0000 5.1816 0.0000", "-0.8647 0.0000 5.2237"], "supercell_matrix": [[-1, 2, -1], [1, 2, 1], [2, -1, -1]], "nearest_image_Å": 12.4, "means_over_directions_in_r²SCAN": {"optical_permittivity": 4.55, "static_permittivity": 17.6, "mean_longitudinal_optical_phonon_meV": 83}, "masses_of_one_band_and_valley_in_HSE06": {"electron": {"density_of_states": 1.6, "harmonic_mean": 1.3}, "hole": {"density_of_states": 3.1, "harmonic_mean": 2.7}}}, "notes_on_the_results": {"notes_with_values_in_HSE06_unless_they_name_another_method": ["This C_O–W_Hf(-1) lies 0.23 eV above the lowest that was found at that charge, which lies on site 1 of O's 2 kinds (4 Hf at a mean 2.20 Å in the crystal). The level between the two charges' lowest states, which needs a change of site, is at 4.21 eV from the valence band's edge."]}, "run_times": ["HSE06 relaxation and search for lower electronic states in our DFT code, 4 runs (144 atoms): 34 to 38 s each on one H100.", "HSE06 in our DFT code: both charges' relaxations, the points of both curves, and the searches for lower electronic states (144 atoms): 266 s on one H100.", "HSE06 relaxation of the perfect supercell, and band edges in the primitive cell, in our DFT code (144 atoms): 19 s on one H200.", "HSE06 electron–phonon couplings with the band edges in our DFT code (144 atoms): 162 s on one H100.", "DD-r²SCAN in our DFT code: both charges' relaxations, the points of both curves, and the searches for lower electronic states (144 atoms): 283 s on one H100.", "DD-r²SCAN relaxation of the perfect supercell, and band edges in the primitive cell, in our DFT code (144 atoms): 17 s on one H200.", "HISS in our DFT code: both charges' relaxations, the points of both curves, and the searches for lower electronic states (144 atoms): 296 s on one H100.", "HISS relaxation of the perfect supercell, and band edges in the primitive cell, in our DFT code (144 atoms): 49 s on one H200.", "r²SCAN in our DFT code: both charges' relaxations, the points of both curves, and the searches for lower electronic states (144 atoms): 1,408 s on 32 vCPUs (AMD EPYC 9755).", "r²SCAN relaxation of the perfect supercell, and band edges in the primitive cell, in our DFT code (144 atoms): 20 s on 32 vCPUs (AMD EPYC)."]}